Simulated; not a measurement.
{"formula": "K2GeF6", "space_group": "P6_3mc", "property": "phonon spectrum", "method": {"name": "harmonic phonons by finite displacements in r²SCAN", "program": "The DFT code for the forces and phonopy 4.13 for the interpolation, with our own scripts for the force constants and sums", "known_error": "In our tests of r²SCAN on insulators without moments, the highest optical frequency at Γ, without any longitudinal shift, was typically 1.3% from the measured one (91 crystals) and the entropy at 298 K 1.2% (62), with nine in ten within about 6 and 4%, but one soft polar mode was 30% too low."}, "notes": ["The force constants are from frozen waves at 4 distinct wavevectors, on a superlattice that is at least 11 Å across.", "The LO–TO splitting is from Born charges and ε∞ found by perturbation theory with r²SCAN.", "The optical frequencies at Γ are without the shift of the longitudinal modes.", "The sums over the modes are given whether or not the crystal survives to each temperature, and leave out anharmonicity and thermal expansion.", "An instability between the calculated wavevectors could be missed, as could a weak one to a uniform strain.", "The Debye temperature is that of a Debye spectrum with the same mean frequency, and can lie far from the usual one, which rests on the sound waves.", "The dispersion's lines are in the reciprocal axes of the conventional cell, and run from Γ up to the wave that doubles the primitive cell. A point with * is interpolated, which is least sure for the lowest branches, and can make a real mode imaginary. At ζ = 0 the longitudinal modes have their shift for that direction.", "The remaining notes are on the crystal's structure and ground state.", "The gap of a halide in r²SCAN is typically 25 to 35% too narrow, by our tests."], "structure": {"cell": {"a": 5.696, "c": 9.26}, "sites": [["K", "2a", 0, 0, 0], ["K", "2b", "1/3", "2/3", 0.2237], ["Ge", "2b", "1/3", "2/3", 0.8402], ["F", "6c", 0.1811, 0.8189, 0.7327], ["F", "6c", 0.4817, 0.5183, 0.9546]], "relaxed_in": "r²SCAN", "starting_structure": "a calculated one from the Materials Project"}, "values": {"has_imaginary_modes": false, "highest_frequency_cm-1": 641, "optical_frequencies_at_gamma_cm-1": [52, 52, 65, 65, 66, 79, 79, 84, 99, 99, 110, 110, 113, 119, 119, 125, 136, 136, 136, 136, 139, 209, 209, 216, 216, 219, 224, 315, 322, 324, 324, 327, 327, 338, 339, 339, 342, 342, 368, 475, 475, 483, 483, 591, 591, 592, 598, 598, 611, 611, 639], "highest_longitudinal_frequency_at_gamma_cm-1": 641, "frequencies_at_zone_boundary_cm-1": {"A": [34, 34, 34, 34, 63, 63, 74, 74, 74, 74, 75, 75, 113, 113, 115, 115, 115, 115, 136, 136, 136, 136, 154, 154, 212, 212, 212, 212, 221, 221, 321, 321, 326, 326, 326, 326, 341, 341, 341, 341, 369, 369, 479, 479, 479, 479, 595, 595, 595, 595, 611, 611, 640, 640], "M": [54, 54, 63, 72, 74, 77, 80, 87, 88, 88, 93, 95, 100, 100, 107, 112, 113, 118, 126, 133, 135, 141, 145, 161, 203, 214, 214, 217, 228, 231, 310, 311, 319, 322, 328, 332, 342, 343, 347, 351, 368, 372, 474, 484, 498, 506, 588, 591, 595, 600, 610, 610, 618, 637], "L": [57, 57, 60, 60, 72, 72, 84, 84, 92, 92, 95, 95, 103, 103, 107, 107, 111, 111, 133, 133, 138, 138, 153, 153, 208, 208, 215, 215, 229, 229, 311, 311, 320, 320, 331, 331, 345, 345, 346, 346, 371, 371, 479, 479, 504, 504, 588, 588, 596, 596, 610, 610, 630, 630]}, "dispersion_cm-1": {"(ζ, 0, 0)": {"ζ = 0": [0, 0, 0, 52, 52, 65, 65, 66, 79, 80, 84, 99, 99, 110, 110, 113, 119, 125, 128, 136, 136, 136, 139, 177, 209, 209, 216, 216, 219, 224, 315, 322, 324, 324, 327, 328, 338, 339, 342, 342, 368, 376, 475, 475, 483, 484, 591, 592, 598, 598, 611, 611, 639, 641], "ζ = 1/4*": [34, 35, 58, 64, 66, 69, 75, 81, 81, 88, 89, 90, 96, 101, 109, 112, 115, 121, 126, 132, 135, 139, 147, 169, 206, 211, 215, 217, 223, 227, 312, 314, 321, 324, 327, 330, 339, 341, 344, 354, 364, 375, 475, 484, 487, 493, 589, 591, 599, 607, 610, 610, 620, 640], "ζ = 1/2": [54, 54, 63, 72, 74, 77, 80, 87, 88, 88, 93, 95, 100, 100, 107, 112, 113, 118, 126, 133, 135, 141, 145, 161, 203, 214, 214, 217, 228, 231, 310, 311, 319, 322, 328, 332, 342, 343, 347, 351, 368, 372, 474, 484, 498, 506, 588, 591, 595, 600, 610, 610, 618, 637]}, "(ζ, ζ, 0)": {"ζ = 0": [0, 0, 0, 52, 52, 65, 65, 66, 79, 80, 84, 99, 99, 110, 110, 113, 119, 125, 128, 136, 136, 136, 139, 177, 209, 209, 216, 216, 219, 224, 315, 322, 324, 324, 327, 328, 338, 339, 342, 342, 368, 376, 475, 475, 483, 484, 591, 592, 598, 598, 611, 611, 639, 641], "ζ = 1/3*": [62, 62, 70, 78, 78, 84, 85, 85, 85, 91, 95, 95, 96, 97, 102, 102, 114, 114, 134, 134, 134, 146, 149, 149, 208, 211, 211, 218, 231, 231, 311, 311, 320, 322, 323, 323, 343, 343, 358, 363, 363, 364, 487, 489, 489, 498, 590, 590, 603, 609, 609, 611, 611, 626], "ζ = 1/2": [54, 54, 63, 72, 74, 77, 80, 87, 88, 88, 93, 95, 100, 100, 107, 112, 113, 118, 126, 133, 135, 141, 145, 161, 203, 214, 214, 217, 228, 231, 310, 311, 319, 322, 328, 332, 342, 343, 347, 351, 368, 372, 474, 484, 498, 506, 588, 591, 595, 600, 610, 610, 618, 637]}, "(0, 0, ζ)": {"ζ = 0": [0, 0, 0, 52, 52, 65, 65, 66, 79, 79, 84, 99, 110, 110, 113, 113, 119, 119, 136, 136, 136, 136, 139, 162, 209, 209, 216, 216, 219, 224, 321, 322, 324, 324, 327, 327, 339, 339, 342, 342, 368, 370, 475, 475, 483, 483, 591, 591, 598, 598, 611, 611, 639, 641], "ζ = 1/4*": [18, 18, 33, 47, 47, 68, 68, 69, 78, 78, 81, 88, 112, 112, 113, 113, 118, 118, 136, 136, 136, 136, 145, 160, 210, 210, 215, 215, 219, 223, 321, 322, 324, 324, 327, 327, 340, 340, 341, 341, 368, 370, 476, 476, 482, 482, 592, 592, 597, 597, 611, 611, 639, 641], "ζ = 1/2": [34, 34, 34, 34, 63, 63, 74, 74, 74, 74, 75, 75, 113, 113, 115, 115, 115, 115, 136, 136, 136, 136, 154, 154, 212, 212, 212, 212, 221, 221, 321, 321, 326, 326, 326, 326, 341, 341, 341, 341, 369, 369, 479, 479, 479, 479, 595, 595, 595, 595, 611, 611, 640, 640]}}, "density_of_states": {"bin_width_cm-1": 40, "percent_of_modes": [1, 12, 20, 10, 1, 11, 0, 4, 14, 4, 0, 2, 6, 0, 6, 9, 0]}, "mean_frequency_cm-1": 269, "mean_frequency_by_element_cm-1": {"K": 119, "Ge": 311, "F": 312}, "debye_temperature_of_the_mean_frequency_K": 516, "widest_gap_cm-1": 98, "branch_groups": [{"branches": 24, "range_cm-1": [0, 177], "kinetic_energy_percent": {"K": 50, "F": 40, "Ge": 10}}, {"branches": 6, "range_cm-1": [203, 231], "kinetic_energy_percent": {"F": 100}}, {"branches": 6, "range_cm-1": [310, 332], "kinetic_energy_percent": {"F": 96}}, {"branches": 6, "range_cm-1": [338, 376], "kinetic_energy_percent": {"F": 74, "Ge": 25}}, {"branches": 4, "range_cm-1": [474, 506], "kinetic_energy_percent": {"F": 100}}, {"branches": 8, "range_cm-1": [585, 641], "kinetic_energy_percent": {"F": 78, "Ge": 22}}], "zero_point_energy_meV_per_atom": 50.0, "vibrational_free_energy_meV_per_atom": {"50 K": 50, "100 K": 46, "200 K": 31, "298 K": 6, "600 K": -107, "1000 K": -315}, "vibrational_entropy_J_per_K_mol_atoms": {"50 K": 3.4, "100 K": 9.6, "200 K": 19.9, "298 K": 27.7, "600 K": 43.5, "1000 K": 55.8}, "isochoric_heat_capacity_J_per_K_mol_atoms": {"50 K": 6.2, "100 K": 11.8, "200 K": 18.0, "298 K": 20.9, "600 K": 23.7, "1000 K": 24.5}, "isochoric_specific_heat_at_298_K_J_per_g_K": 0.711, "mean_on_site_force_constant_N_per_m": {"K": 36, "Ge": 625, "F": 148}, "rms_displacement_along_one_axis_at_298_K_Å": {"K": 0.141, "Ge": 0.109, "F": 0.152}, "rms_displacement_along_one_axis_at_0_K_Å": {"K": 0.064, "Ge": 0.042, "F": 0.071}, "rms_displacement_by_axis_at_298_K_Å": {"K": {"c": 0.147, "perpendicular to c": 0.137}, "Ge": {"c": 0.113, "perpendicular to c": 0.107}, "F": {"c": 0.156, "perpendicular to c": 0.151}}}, "measured": ["Measured on K2GeF6 (P-3m1): highest zone-centre phonon 630 cm⁻¹ (powder, Raman)."], "ground_state": {"method": "r²SCAN", "program": "dft", "energy_above_hull_meV_per_atom": 0, "magnetic_order": "none"}, "notes_on_the_results": {"notes": ["The zone's boundary is listed only where a wave doubles the cell. The softest mode there has 46% of its kinetic energy on F, 28% on Ge and 26% on K, and moves the atoms mostly perpendicular to c."]}, "run_times": {"this_property": ["r²SCAN single point, 15 runs (18 atoms, 4×4×4 k-mesh): 24 to 38 s each on 4 vCPUs (AMD EPYC), summing to 8.0 min.", "r²SCAN single point, 39 runs (36 atoms, 32 k-points): 13 to 21 s each on 16 vCPUs (AMD EPYC), summing to 11 min.", "r²SCAN DFPT permittivity and Born charges with their ground state (18 atoms, 48 k-points, further k-points of its own for the field's response): 3 s on one H100 GPU.", "phonopy, phonon spectrum and thermal properties from given force constants (18 atoms): 3 s on 4 vCPUs (AMD EPYC).", "phonopy, phonon density of states from given force constants (18 atoms): 2 s on 4 vCPUs (AMD EPYC).", "phonopy, phonon dispersion from given force constants (18 atoms): 1 s on 4 vCPUs (AMD EPYC).", "Together these used 3.4 vCPU-hours and 3 s of an H100."]}}